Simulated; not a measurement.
{"title": "Mg in place of In, by its depth in H-covered InP(001)-2×2", "sort": "surface segregation", "process": "epitaxy on InP from the vapour, or its doping, pretreatment or contamination", "equation": "Mg (deep) + In (shallow) → Mg (shallow) + In (deep)", "surface": "H-covered InP(001)-2×2: rows of P dimers. One atom of each dimer bears H.", "series": [{"series": "surface segregation, as the dopant changes (its sublattice: cation sites; crystal: InP; face: (001)-2×2; cover: H)", "what_changes": "the dopant", "here": "Mg"}, {"series": "surface segregation, as the crystal changes (dopant: Mg; its sublattice: cation sites; face: (001)-2×2; cover: H)", "what_changes": "the crystal", "here": "InP"}], "method": {"slab": "The slab has 15 atomic layers, and was built at the bulk's r²SCAN+rVV10 lattice constants. Its lowest two layers are held, as is the underside's ending of H on three dangling bonds in four. The top's reconstruction and cover were chosen, and weren't tested against others. The dopant was relaxed from the lattice's sites. No other form, such as an interstitial, was searched for. For this record DFT relaxed all but the 28 held atoms of the slab's 136 (In₅₅MgP₆₄H₁₆), in a periodic cell of 11.77 by 11.77 Å at 90° (1.39 nm²) that is 35 Å high.", "dft": "Plane-wave PAW DFT in our DFT code, with a cutoff of 510 eV (around which the plane waves fade out), a 2×2 mesh of k-points shifted from Γ by 0.5 and 0.5 of a step, Gaussian smearing of 0.02 eV and a dipole correction. Structures were converged on r²SCAN+rVV10's own forces, to 0.03 eV/Å unless a doubt says otherwise, by our optimiser, in which a learned potential only chooses the next point. Each energy is then a single point with a search for lower electronic states, magnetic ones included. The values in HSE06-D3(BJ), rev-vdW-DF2 and RPBE are such single points on r²SCAN+rVV10's structures, and not those methods' own minima or saddles. RPBE has no dispersion term, so can put a state that dispersion binds, as it does a large adsorbed molecule, far too high.", "search": "Each slab was relaxed by DFT from the built lattice, with no search for rebuilt forms, so a lower form may exist.", "warnings": "The optimiser's points go through the program's interface for dynamics, which can warn of a trajectory's energy whenever the search jumps to an unrelated structure. A real change of electronic state at a given structure shows against its single point, and is then listed as a doubt."}, "known_errors": ["This sort of step missed our check against measurements. Against 6 measured segregation enthalpies on Si(001) and Ge(001), r²SCAN+rVV10 was off by 0.29 eV on average (53% of their mean size), and too low in 4. On the same structures the error was 0.30 eV (53%) in HSE06-D3(BJ), 0.26 eV (47%) in rev-vdW-DF2, 0.28 eV (51%) in RPBE. Of 9 differences over 0.3 eV between those cases, r²SCAN+rVV10 had the right sign in 8, and was off by 0.39 eV (72%) on average. The references are all one laboratory's, from growth that may not have reached equilibrium, and no compound was checked.", "On our structures, mostly of non-metals, VASP's single points repeated 133 of r²SCAN+rVV10's barriers to 0.008 eV on average (1% of their mean size), and 159 reaction energies to 0.012 eV (1%). A finer k-mesh moved such values by under 0.01 eV on average (under 1%), and by 0.17 eV at most.", "Segregation energies can depend more on the k-mesh than that average, where the dopant gives a carrier. A dopant can also give its carrier to the surface's own states, and its energy then needn't have levelled off by the deep reference's layer.", "Energies are electronic ones, extrapolated to no smearing, with no zero-point, thermal or entropy terms and no spin–orbit coupling. They hold for this slab and coverage, and the slab's size wasn't varied for this case."], "doubts": ["Some of these results are doubtful; see the notes after them."], "values": [{"quantity": "segregation energy to the second atomic layer", "definition": "The neutral slab's energy with the Mg atom there, less that with it in the tenth atomic layer, so it's negative where the shallower site is favoured. There is one Mg atom to 139 Å² of the face, so neither state is the dilute bulk's. Where a layer has several such sites, the lowest counts.", "eV": {"r²SCAN+rVV10": -0.27, "HSE06-D3(BJ)": -0.32, "rev-vdW-DF2": -0.23, "RPBE": -0.27}, "agreement": "The slab's 3 methods with dispersion agree on the sign, and span 0.09 eV, or 33% of r²SCAN+rVV10's value. RPBE, without dispersion, has the same sign as r²SCAN+rVV10."}, {"quantity": "segregation energy to the fourth atomic layer", "definition": "As for the value before, at this site.", "eV": {"r²SCAN+rVV10": -0.26, "HSE06-D3(BJ)": -0.28, "rev-vdW-DF2": -0.24, "RPBE": -0.29}, "agreement": "The slab's 3 methods with dispersion agree on the sign, and span 0.04 eV, or 15% of r²SCAN+rVV10's value. RPBE, without dispersion, has the same sign as r²SCAN+rVV10."}, {"quantity": "segregation energy to the sixth atomic layer", "definition": "As for the value before, at this site.", "eV": {"r²SCAN+rVV10": -0.04, "HSE06-D3(BJ)": -0.05, "rev-vdW-DF2": -0.06, "RPBE": -0.08}, "agreement": "The slab's 3 methods with dispersion agree on the sign, and span 0.02 eV. RPBE, without dispersion, has the same sign as r²SCAN+rVV10."}, {"quantity": "segregation energy to the eighth atomic layer", "definition": "As for the value before, at this site.", "eV": {"r²SCAN+rVV10": -0.03, "HSE06-D3(BJ)": -0.03, "rev-vdW-DF2": -0.03, "RPBE": -0.04}, "agreement": "The slab's 3 methods with dispersion agree on the sign, and span 0.00 eV."}], "notes": ["HSE06-D3(BJ)'s values are less sure, since the program warned of the state “Mg in the fourth atomic layer”, the state “Mg in the sixth atomic layer” and the state “Mg in the tenth atomic layer” (excitonic instability).", "In HSE06-D3(BJ) the total moment of 5 of the states doesn't fit the number of electrons, since levels are partly filled over the k-points. A state with a gap may lie lower in that method."], "states": {"about": "All of these are r²SCAN+rVV10's, unless a key names another method. An atom's number is its place in the cell, and a bonded neighbour is any atom within about 1.3 times the sum of the covalent radii, which at a saddle can be a mere contact. Bader's charges are left out where their basins were doubtful, and on a slab with covalent bonds between like atoms, where their signs can mislead. Löwdin's are on another scale, and are too positive by the electrons that their orbitals miss, as their mean shows. Atoms' moments are Hirshfeld's. A slab's gap and edges are those of the whole thin slab at its k-points, surface states and underside included, so they aren't the material's own. Those points omit Γ, so they can overstate even the slab's gap, and serve only to compare states. The dipole is the whole cell's, and is positive where its positive end is on top.", "each": [{"state": "Mg in the second atomic layer", "formula": "In₅₅MgP₆₄H₁₆", "forms_relaxed_by_dft": 1, "bonded_neighbours_Å": {"Mg12": "P19 2.51, P18 2.59, P1 2.61, P4 2.66"}, "loewdin_charges_e": {"Mg12": 1.41, "mean of all atoms": 0.03}, "gap_eV": {"r²SCAN+rVV10": 0.0, "HSE06-D3(BJ)": 0.0}, "dipole_e_Å": -0.16, "positions_Å": "P1 3.75 2.16 27.66; P4 6.61 5.25 27.31; Mg12 5.70 3.04 26.16; P18 7.39 1.52 24.91; P19 4.55 4.38 24.39"}, {"state": "Mg in the fourth atomic layer", "formula": "In₅₅MgP₆₄H₁₆", "forms_relaxed_by_dft": 2, "bonded_neighbours_Å": {"Mg28": "P36 2.54, P34 2.55, P20 2.59, P18 2.59"}, "loewdin_charges_e": {"Mg28": 1.43, "mean of all atoms": 0.03}, "gap_eV": {"r²SCAN+rVV10": 0.0, "HSE06-D3(BJ)": 0.0}, "dipole_e_Å": -0.07, "positions_Å": "P18 7.41 1.52 24.87; P20 10.34 4.46 24.87; Mg28 8.86 3.00 23.31; P34 10.25 1.61 21.68; P36 7.50 4.36 21.65"}, {"state": "Mg in the sixth atomic layer", "formula": "In₅₅MgP₆₄H₁₆", "forms_relaxed_by_dft": 1, "bonded_neighbours_Å": {"Mg44": "P50 2.50, P36 2.52, P33 2.52, P51 2.53"}, "loewdin_charges_e": {"Mg44": 1.43, "mean of all atoms": 0.03}, "moments_muB": {"cell": 0.01}, "gap_eV": {"r²SCAN+rVV10": 0.0, "HSE06-D3(BJ)": 0.0}, "dipole_e_Å": -0.12, "positions_Å": "P33 4.55 1.44 21.64; P36 7.47 4.35 21.61; Mg44 5.96 2.94 20.17; P50 7.37 1.54 18.65; P51 4.47 4.44 18.79"}, {"state": "Mg in the eighth atomic layer", "formula": "In₅₅MgP₆₄H₁₆", "forms_relaxed_by_dft": 2, "bonded_neighbours_Å": {"Mg62": "P68 2.52, P69 2.53, P51 2.53, P54 2.54"}, "loewdin_charges_e": {"Mg62": 1.43, "mean of all atoms": 0.03}, "moments_muB": {"cell": 0.02}, "gap_eV": {"r²SCAN+rVV10": 0.0, "HSE06-D3(BJ)": 0.0}, "dipole_e_Å": -0.12, "positions_Å": "P51 4.47 4.46 18.76; P54 7.38 7.38 18.75; Mg62 5.92 5.92 17.27; P68 7.36 4.49 15.77; P69 4.49 7.36 15.77"}, {"state": "Mg in the tenth atomic layer", "formula": "In₅₅MgP₆₄H₁₆", "forms_relaxed_by_dft": 1, "bonded_neighbours_Å": {"Mg76": "P83 2.51, P65 2.52, P68 2.52, P82 2.52"}, "loewdin_charges_e": {"Mg76": 1.43, "mean of all atoms": 0.03}, "moments_muB": {"cell": 0.02}, "gap_eV": {"r²SCAN+rVV10": 0.0, "HSE06-D3(BJ)": 0.0}, "dipole_e_Å": -0.11, "positions_Å": "P65 4.44 1.54 15.73; P68 7.35 4.45 15.73; Mg76 5.91 2.97 14.28; P82 7.37 1.51 12.82; P83 4.48 4.44 12.83"}]}, "notes_on_the_results": {"doubts": ["In at least one state a carrier lies partly on the slab's held underside, so the energies may differ from a thick crystal's."]}, "run_times": ["r²SCAN+rVV10 relaxation in our DFT code, with the learned potential PET-MAD choosing the steps, 7 runs (136 atoms): 426 to 1,428 s each on 32 vCPUs (Intel Xeon).", "r²SCAN+rVV10 single point in our DFT code, with a search for lower electronic states, 7 runs (136 atoms): 260 to 628 s each on 32 vCPUs (AMD EPYC, Intel Xeon).", "rev-vdW-DF2 single point in our DFT code, with a search for lower electronic states, 5 runs (136 atoms): 200 to 882 s each on 32 vCPUs (AMD EPYC, Intel Xeon).", "RPBE single point in our DFT code, with a search for lower electronic states, 5 runs (136 atoms): 190 to 409 s each on 32 vCPUs (AMD EPYC, Intel Xeon).", "HSE06-D3(BJ) single point in our DFT code, with a search for lower electronic states, 4 runs (136 atoms): 693 to 1,673 s each on 60 vCPUs (AMD EPYC, Intel Xeon).", "HSE06-D3(BJ) single point in our DFT code, with a search for lower electronic states (136 atoms): 46 s on one H100."]}